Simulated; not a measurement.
{"formula": "Cr3Se4", "space_group": "C2/m", "property": "pair of antisites", "of": {"defect": "Cr and Se on each other's sites", "ends_as": "another defect, in which an exchanged atom lies far from the site that it was given", "charge": 0}, "method": {"name": "r²SCAN supercell, relaxed in a fixed cell", "program": "dft", "known_error": "It wasn't checked against measurement; in our tests larger cells changed it by up to 0.52 eV, and may change it by more where the two atoms aren't neighbours or leave their sites."}, "notes": ["Two nearby atoms of unlike elements, from among Cr and Se, were exchanged in a ferromagnetic supercell of 56 atoms that repeats every 9.7 Å, and all atoms were relaxed in the fixed cell.", "An element's sites are numbered in the order in which the structure lists them.", "The remaining notes are on the crystal's structure and ground state.", "Without a U, r²SCAN can turn an insulating sulfide or selenide with moments into a metal, as r²SCAN did GaV₄S₈ in our tests, though most such metals had no gap in HSE06 either.", "r²SCAN can give a metal moments that are too large, or that the real one lacks, and can choose the wrong order.", "r²SCAN's large moments on Cr made several metals' volumes over 5% too large in our tests."], "caution": "Some of these results are doubtful; see the notes after them.", "values": {"energy_to_exchange_two_nearby_atoms_eV": 5.42}, "structure": {"cell": {"a": 13.379, "b": 3.669, "c": 6.414, "beta": 117.13}, "sites": [["Cr", "2a", 0, 0, 0], ["Cr", "4i", 0.2615, 0, 0.2797], ["Se", "4i", 0.1243, 0, 0.4516], ["Se", "4i", 0.3657, 0, 0.022]], "relaxed_in": "r²SCAN", "starting_structure": "a calculated one from the Materials Project"}, "ground_state": {"method": "r²SCAN", "program": "dft", "energy_above_hull_meV_per_atom": 0, "magnetic_order": "ferromagnetic"}, "notes_on_the_results": {"notes": ["The cheapest pair that stays exchanged is Cr2–Se1 (4.82 Å), whose exchange takes 5.42 eV.", "The exchanged Se ends 1.7 Å and the exchanged Cr ends 1.5 Å from the site that it was given, so the energy is that of what the swap turns into, and not of a plain pair of antisites. The distances that shorten by 0.4 Å or more, to under 3.6 Å, are 2 Cr–Se from 3.66 to 2.43 Å, 1 Cr–Se from 3.50 to 2.47 Å, 1 Cr–Se from 3.67 to 2.55 Å, 1 Cr–Se from 3.77 to 2.62 Å, 1 Cr–Se from 4.82 to 3.08 Å, 1 Cr–Cr from 4.50 to 3.36 Å and 4 more, which may include new bonds. In all, 2 Se and 1 Cr move by 1.5 to 1.7 Å.", "The exchanged atoms' moments: Cr −3.4 μB, against +3.1 on its own site. Each is counted in a sphere whose size follows the atom's shortest bond, so part of a change can come from that. It changes the crystal's net moment by −8.00 μB.", "A learned potential (PET-OMat) gave DFT its first guesses, and found no other low minimum by pushing the atoms around this pair, leaving aside any in which it goes back. Also relaxed: Cr1–Se1 (4.99 Å), 0.63 eV higher; Cr1–Se2 (4.83 Å), 0.74 eV higher. That comparison is only on the relaxation's coarser k-points. Cr2–Se1 (2.50 Å), Cr2–Se2 (2.65 Å), Cr2–Se2 (2.60 Å), Cr1–Se1 (2.60 Å), Cr1–Se2 (2.62 Å), Cr2–Se1 (2.54 Å), Cr1–Se1 (4.50 Å) and Cr1–Se1 (4.52 Å) don't count, since on relaxing one of the two atoms goes back to its own site, or to another site of its element, or a like atom takes the site that it left. But the exchange of Cr1–Se1 (4.50 Å) then leaves another defect, with an atom of Cr 2.8 Å from the nearest Cr site. That takes only about 0.6 eV, on the relaxation's k-points and with no further check, so the crystal may disorder more easily than its swap suggests. Further pairs were relaxed only with that potential, which puts Cr2–Se1 (4.46 Å), Cr2–Se1 (4.76 Å), Cr2–Se2 (4.50 Å) and Cr2–Se2 (4.31 Å) higher, though it can misrank them. The relaxation kept any symmetry that the pair has, which may be all that stops its atoms from going back."]}, "run_times": {"this_property": ["The learned potential PET-OMat, relaxations of a supercell with an antisite pair, 2 runs (56 atoms): 28 s (6 defect positions) and 86 s (9 defect positions) on 16 vCPUs (AMD EPYC).", "r²SCAN relaxation in a fixed cell, 13 runs (56 atoms, 18 k-points, spin-polarised): from 2.5 min (4 steps) to 11 min (23 steps) on 16 vCPUs (AMD EPYC), summing to 96 min.", "r²SCAN single point, 14 runs (spin-polarised): from 60 s (56 atoms, 18 k-points) to 9.7 min (56 atoms, 144 k-points) on 16 vCPUs (AMD EPYC), summing to 34 min.", "r²SCAN single point (7 atoms, 144 k-points, spin-polarised): 15 s on 4 vCPUs (AMD EPYC).", "Together these used 35 vCPU-hours.", "Its runs, timed or not, include those on the perfect crystal."]}}